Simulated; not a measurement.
{"formula": "C5H11NO2", "space_group": "Pnma", "property": "Bader charges", "method": {"name": "r²SCAN+rVV10, with Bader's analysis of the density", "program": "our DFT code", "known_error": "In our tests on over 100 crystals, our DFT code's and VASP's mean charges of an element differed by 0.01 e in the median, and by about 0.3 e at most, in perchlorates, where our DFT code's match a calculation with all the electrons."}, "notes": ["Sites are numbered by element in the order of the structure's list, and are given only where an element's atoms differ by 0.05 e or more.", "A Bader charge is not an oxidation state: in a salt it's usually smaller, and in an alloy it also counts how the atoms share the space.", "Our own script averages the atoms' charges, and gives any maximum of the density on a bond between two like atoms of a non-metal or metalloid to those atoms.", "The remaining notes are on the crystal's structure and ground state.", "In a crystal of molecules, the gap in r²SCAN+rVV10 was typically 35 to 45% narrower than by G₀W₀ in our tests."], "caution": "The crystal's structure or ground state is in some doubt; see the notes after the results.", "structure": {"cell": {"a": 14.448, "b": 6.645, "c": 5.904}, "sites": [["C", "4c", 0.0795, 0.25, 0.0447], ["C", "4c", 0.2289, 0.25, 0.8602], ["C", "4c", 0.2934, 0.25, 0.654], ["C", "8d", 0.0961, 0.0661, 0.6921], ["H", "4c", 0.005, 0.25, 0.0146], ["H", "8d", 0.0208, 0.0707, 0.6836], ["H", "8d", 0.101, 0.1149, 0.1349], ["H", "8d", 0.1207, 0.5654, 0.7847], ["H", "8d", 0.1268, 0.071, 0.5245], ["H", "8d", 0.2435, 0.1168, 0.9616], ["O", "4c", 0.2608, 0.25, 0.4576], ["O", "4c", 0.3775, 0.25, 0.7094], ["N", "4c", 0.126, 0.25, 0.8184]], "relaxed_in": "r²SCAN+rVV10", "starting_structure": "a measured one from the Crystallography Open Database"}, "values": {"mean_charges_e": {"C": 0.53, "H": 0.09, "O": -1.29, "N": -1.04}, "charges_of_unlike_sites_e": {"C1": 0.21, "C2": 0.21, "C3": 1.78, "C4": 0.21}, "mean_basin_volumes_Å3": {"C": 8.1, "H": 5.3, "O": 16.9, "N": 7.2}}, "ground_state": {"method": "r²SCAN+rVV10", "program": "our DFT code", "energy_above_hull_meV_per_atom": 143, "magnetic_order": "none"}, "notes_on_the_results": {"notes": ["The remaining notes are on the crystal's structure and ground state.", "Its volume ends 7% smaller than in the measured structure from which it began. The calculation leaves out thermal and zero-point expansion.", "Another structure of this formula, a measured one (COD 2005161) in space group P-1, made of separate C₅H₁₁O₂N molecules whose atoms are bonded differently, lies 78 meV per atom below the crystal."]}, "run_times": {"this_property": ["Our DFT code, r²SCAN+rVV10 single point with Bader charges (76 atoms, 80 k-points): 46 s on 16 vCPUs (Intel Xeon)."]}}